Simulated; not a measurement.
{"formula": "C6H5O3PSn", "space_group": "Cc", "property": "electric field gradients and quadrupole couplings", "method": {"name": "r²SCAN+rVV10", "program": "dft", "known_error": "In our tests on 74 crystals, 83 quadrupole couplings of various elements lay typically 10% from the measured ones, and within 25% four times in five, though small ones can be far off."}, "notes": ["The gradients are for atoms at rest. Vzz is the tensor's principal value of largest size. A coupling is the size of eQVzz/h, for the isotope's tabulated quadrupole moment Q (Stone, IAEA, INDC(NDS)-0833, 2021). A site's number counts its element's sites in the structure's order.", "Spin–orbit coupling is left out, which can move the gradients at and beside Sn. In our tests it moved some heavy elements' by next to nothing, and Bi's in Bi₂Se₃ by over half.", "Our tests had no ²H. Where water or a CH₃, NH₃ or NH₄ group turns, a measured coupling is an average, and can be far smaller.", "The remaining notes are on the crystal's structure and ground state.", "The gap in r²SCAN+rVV10 is typically 20 to 30% too narrow, by our tests."], "caution": "The crystal's structure or ground state is in some doubt; see the notes after the results.", "structure": {"cell": {"a": 4.873, "b": 23.131, "c": 6.821, "beta": 107.19}, "sites": [["Sn", "4a", 0, 0.0594, 0], ["H", "4a", -0.1525, 0.2487, 0.6152], ["H", "4a", 0.1969, 0.4138, 0.8509], ["H", "4a", 0.163, 0.3329, 0.6089], ["H", "4a", 0.1314, 0.1757, 0.6238], ["H", "4a", 0.0923, 0.2568, 0.3762], ["C", "4a", -0.1275, 0.2833, 0.7262], ["C", "4a", 0.065, 0.3763, 0.8572], ["C", "4a", 0.0456, 0.3307, 0.721], ["C", "4a", 0.2475, 0.1745, 0.5107], ["C", "4a", 0.2268, 0.2196, 0.3731], ["C", "4a", 0.4119, 0.1257, 0.5011], ["P", "4a", 0.3857, 0.0628, 0.6486], ["O", "4a", 0.1711, 0.0235, 0.497], ["O", "4a", 0.1808, 0.4669, 0.2241], ["O", "4a", 0.2795, 0.084, 0.8256]], "relaxed_in": "r²SCAN+rVV10", "starting_structure": "a measured one from the Crystallography Open Database"}, "values": {"sites": {"Sn": {"Vzz_1e21_V_per_m2": -25.2, "asymmetry": 0.25}, "H1": {"Vzz_1e21_V_per_m2": 2.89, "asymmetry": 0.06, "isotope": "2H", "quadrupole_coupling_size_MHz": 0.2, "highest_NQR_line_MHz": 0.153}, "H2": {"Vzz_1e21_V_per_m2": 2.76, "asymmetry": 0.06, "isotope": "2H", "quadrupole_coupling_size_MHz": 0.19, "highest_NQR_line_MHz": 0.146}, "H3": {"Vzz_1e21_V_per_m2": 2.89, "asymmetry": 0.07, "isotope": "2H", "quadrupole_coupling_size_MHz": 0.2, "highest_NQR_line_MHz": 0.153}, "H4": {"Vzz_1e21_V_per_m2": 2.87, "asymmetry": 0.06, "isotope": "2H", "quadrupole_coupling_size_MHz": 0.198, "highest_NQR_line_MHz": 0.152}, "H5": {"Vzz_1e21_V_per_m2": 2.89, "asymmetry": 0.06, "isotope": "2H", "quadrupole_coupling_size_MHz": 0.2, "highest_NQR_line_MHz": 0.153}, "C1": {"Vzz_1e21_V_per_m2": 3.15, "asymmetry": 0.13}, "C2": {"Vzz_1e21_V_per_m2": 3.18, "asymmetry": 0.09}, "C3": {"Vzz_1e21_V_per_m2": 3.1, "asymmetry": 0.08}, "C4": {"Vzz_1e21_V_per_m2": 3.12, "asymmetry": 0.08}, "C5": {"Vzz_1e21_V_per_m2": 3.0, "asymmetry": 0.16}, "C6": {"Vzz_1e21_V_per_m2": 2.54, "asymmetry": 0.2}, "P": {"Vzz_1e21_V_per_m2": -1.86, "asymmetry": 0.25}, "O1": {"Vzz_1e21_V_per_m2": 9.58, "asymmetry": 0.44, "Vzz_axis": "at 14° to its shortest bond (to P)", "isotope": "17O", "quadrupole_coupling_size_MHz": 5.93, "highest_NQR_line_MHz": 1.72}, "O2": {"Vzz_1e21_V_per_m2": 8.44, "asymmetry": 0.43, "Vzz_axis": "at 13° to its shortest bond (to P)", "isotope": "17O", "quadrupole_coupling_size_MHz": 5.22, "highest_NQR_line_MHz": 1.52}, "O3": {"Vzz_1e21_V_per_m2": 9.69, "asymmetry": 0.18, "Vzz_axis": "towards a neighbouring P", "isotope": "17O", "quadrupole_coupling_size_MHz": 6.0, "highest_NQR_line_MHz": 1.79}}}, "ground_state": {"method": "r²SCAN+rVV10", "program": "dft", "energy_above_hull_meV_per_atom": 118, "magnetic_order": "none"}, "notes_on_the_results": {"notes": ["By Löwdin's projections, O1's p orbital along the axis of Vzz holds 1.52 electrons, and the two across it 1.79 each on average; O2's p orbital along the axis of Vzz holds 1.53 electrons, and the two across it 1.77 each on average; O3's p orbital along the axis of Vzz holds 1.52 electrons, and the two across it 1.79 each on average. These counts move charge from anions to cations, so they compare only between sites with like neighbours, and to about 0.03 electron. In our tests such counts followed large changes of a gradient, but not always those of about 10%.", "The remaining notes are on the crystal's structure and ground state.", "The crystal's relaxation moved far from the starting structure.", "Its volume ends 7% smaller and its cell's b ends 6% shorter than in the measured structure from which it began. The calculation leaves out thermal and zero-point expansion."]}, "run_times": {"this_property": ["r²SCAN+rVV10 single point with electric field gradients (32 atoms, 120 k-points): 19 s on 16 vCPUs (AMD EPYC).", "r²SCAN+rVV10 single point (32 atoms, 120 k-points): 30 s on 16 vCPUs (AMD EPYC).", "Together these used 13 vCPU-minutes."]}}